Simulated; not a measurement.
{"step": "Rh(C2H4)2(acac)* + O* → Rh(C2H4)2* + CH3C(O)2CHC(CH3)O*", "abbreviations": {"acac": "acetylacetonate, C5H7O2"}, "face": "Rh(100)", "about": "Part of a network of reactions for the thermal atomic layer deposition of Rh on itself. The slab was cut from the crystal at rev-vdW-DF2's lattice (a = 3.811 Å), and is 7.6 Å thick, with its lowest 60% of atoms held. In rev-vdW-DF2 its surface energy is 14% above that of the lowest face that was tried, (111). In rev-vdW-DF2's tests of this slab with Cl, CO and an adatom, a finer k-mesh than the energies' moved an energy of adsorption by up to 0.01 eV (0.6%), a wider cell (where the site was the same) by 0.007 eV (0.4%), and more held layers by 0.02 eV (1.1%), where the percentages are of those energies' mean size.", "method": "Plane-wave PAW DFT in our DFT code. rev-vdW-DF2 made the structures and vibrations, from starts that learned potentials proposed, and r²SCAN+rVV10, optB88-vdW and RPBE are single points on those structures. optB88-vdW is close kin to rev-vdW-DF2, so their agreement shows little, and RPBE has no dispersion, so it binds large fragments too weakly. A star marks what is adsorbed. Each fragment is alone in its cell on a clean face, where a film that grows is crowded and rough. Energies are electronic, with no zero-point energy unless they say so. The slab is Rh125, with its lowest 75 atoms held, in a cell of 1.82 nm² by 25 Å, with a dipole correction. Its k-mesh is 2×2 shifted for structures and 3×3 shifted for energies, which are extrapolated from a Gaussian smearing of 0.2 eV. Each energy had a search for lower electronic states. rev-vdW-DF2's also tested for a magnet, and the other methods have spin only where it found one. Wavenumbers are with the slab held still, so by the reduced mass the stretch of a bond to one of its atoms is too low, by up to about half where that atom is much the lighter. Reactants and products are each at their lowest found, and apart, from runs that aren't among those timed here. For a metal complex that any cycle doses, a whole silane, H2, O2, O3 and N2O, that is only among the forms in which it lands from the gas. Atoms count as bonded within 1.22 times the sum of their covalent radii plus 0.1 Å, and hollows of different stacking aren't told apart.", "search": "The learned potential PET-MAD began 32 scans, and refined the lowest. Another learned potential climbed from 32 copies of the lowest tops. DFT tried 1 of the lowest paths, and a lower one may exist. Moves between sites and conformers are taken to be faster than the step. One calculator jumped between all these structures, which is the likely cause of any warning on its trajectory's energy.", "known_errors": ["Against 15 barriers of small molecules on Ru, Rh, Ir and NiAl, derived from measurements (three are those of functionals that match molecular beams, one of them RPBE), the mean absolute error was 0.41 eV (46% of the mean size) in rev-vdW-DF2, 0.50 (55%) in r²SCAN+rVV10, 0.35 (39%) in optB88-vdW and 0.16 (18%) in RPBE. On average rev-vdW-DF2 put the 7 from the gas 0.56 eV (77%) too low, the 5 splittings on the surface 0.29 eV (31%) too low and the 3 recombinations 0.28 eV (22%) too high. In rev-vdW-DF2, 29 differences between them of over 0.2 eV (0.87 on average) were 58% off, and 86% had the right sign. So rev-vdW-DF2 missed our pass mark (0.2 eV and 25%, with differences under 50% off and 85% right in sign). RPBE met it. Trends between faces are barely tested. No measured case had a halogen, a precursor or a large ligand, or was on Mo or a silicide.", "In all 26 whole reactions that were checked against tabulated enthalpies (of metal halides, carbonyls and RuO₄), all four methods put the way from the gaseous precursor to the film too far uphill, by a mean 1.6 to 1.9 eV a molecule (47% to 57% of the mean size). Their spread doesn't show this error, and how it's shared among the steps is unknown.", "A random 162 steps were searched again on PET-MAD alone, about three times as hard and from another seed. In rev-vdW-DF2 its top was over 0.1 eV lower (about 14% of a typical barrier) in 24, and that much higher in 11. Only 10 of the lower ones were converged saddles that lead to the products, and those were at most 0.5 eV lower.", "As a test of the program alone, VASP made r²SCAN+rVV10 single points on the same structures for 1099 steps of smaller fragments without spin. Its barriers differed from our DFT code's by a mean 0.004 eV (0.6% of their mean size), and by at most 0.03."], "outcome": "On the lowest proposed path DFT couldn't converge this step's saddle, so the barrier is only an estimate, which may be too high or too low. The top is no stationary point: DFT relaxed it with its reacting coordinates held where PET-MAD's path was highest, and with springs on any other bond within the adsorbate that was about to part. ", "reaction_energy_eV": {"rev-vdW-DF2": -0.16, "r²SCAN+rVV10": -0.17, "optB88-vdW": -0.14, "RPBE": -0.3, "range": "0.16 eV, 83% of their mean size (0.03 eV without RPBE)", "signs": "agree"}, "in_rev-vdW-DF2": {"apart": {"Rh(C2H4)2(acac)*": "Rh to 4 Rh; C to 1 Rh (×3); H to 1 Rh; O to 1 Rh (×2); C to 2 Rh", "O*": "O to 4 Rh", "Rh(C2H4)2*": "Rh to 4 Rh; C to 1 Rh (×2)", "CH3C(O)2CHC(CH3)O*": "C to 1 Rh (×2); O to 2 Rh (×2); O to 1 Rh"}, "at_the_top": {"bonds_to_the_slab_Å": {"Rh1–Rh(s)": [2.48, 2.65], "C8–Rh(s)": [2.29], "H10–Rh(s)": [1.9], "C18–Rh(s)": [2.2], "O19–Rh(s)": [2.04], "C20–Rh(s)": [2.15], "O27–Rh(s)": [2.0], "O28–Rh(s)": [2.06, 2.09]}, "own_bonds_Å": {"Rh1–C2": 2.18, "Rh1–C5": 2.18, "C2–C5": 1.4, "Rh1–C8": 2.12, "C8–H10": 1.19, "Rh1–C11": 2.17, "C8–C11": 1.42, "C14–C18": 1.52, "C18–O19": 1.32, "C18–C20": 1.48, "C20–C22": 1.57, "C22–C23": 1.52, "C22–O27": 1.36, "C22–O28": 1.48}, "bader_charge_e": -1.12, "bader_charges_e": {"Rh1": 0.29, "C2": -0.09, "C5": -0.11, "C8": -0.2, "C11": -0.09, "C14": 0.02, "C18": 0.6, "O19": -1.02, "C20": -0.12, "C22": 0.97, "C23": 0.03, "O27": -1.0, "O28": -0.88}, "work_function_eV": {"clean": 5.37, "with_it": 4.67}, "d_band_centre_of_the_bonded_atoms_when_clean_eV": -1.69, "largest_move_of_a_slab_atom_Å": 0.16, "wavenumbers_cm-1": "66i 63 71 74 79 101 108 118 140 148 150 173 184 188 198 212 217 233 289 311 339 347 358 388 397 414 459 488 507 549 557 604 611 626 639 750 760 795 856 869 880 891 906 915 930 933 968 970 1020 1050 1083 1094 1099 1129 1176 1186 1221 1239 1303 1317 1333 1335 1400 1405 1412 1421 1426 1440 1481 1957 2904 2949 2974 2997 2998 3016 3022 3025 3026 3033 3038 3088 3115 3121"}}, "notes": ["Whatever has over nine atoms other than H is in a wider cell than the rest. Each energy is taken against its own cell's clean slab."], "run_times": ["a search for a fragment's poses with the learned potential PET-MAD (152 atoms): 3,160 s on 16 vCPUs (AMD EPYC).", "a search for a step's saddles with the learned potential PET-MAD (153 atoms): 3,037 s on 16 vCPUs (Intel Xeon).", "rev-vdW-DF2 search for a saddle and its ends in our DFT code, with the learned potential PET-MAD choosing the steps (153 atoms): 16,388 s on 16 vCPUs (Intel Xeon).", "rev-vdW-DF2 relaxation of a slab in our DFT code (125 atoms): 209 s on 16 vCPUs (Intel Xeon).", "a run of our DFT code that needed more memory, 2 runs (125 to 153 atoms): 340 to 912 s each on 16 vCPUs (AMD EPYC, Intel Xeon).", "rev-vdW-DF2 single point on a slab in our DFT code, with a search for lower electronic states, 2 runs (125 to 153 atoms): 1,042 to 1,073 s each on 32 vCPUs (Intel Xeon).", "r²SCAN+rVV10 single point on a slab in our DFT code, with a search for lower electronic states, 2 runs (125 to 153 atoms): 407 to 561 s each on 16 vCPUs (AMD EPYC, Intel Xeon).", "optB88-vdW single point on a slab in our DFT code, with a search for lower electronic states, 2 runs (125 to 153 atoms): 151 to 178 s each on 16 vCPUs (AMD EPYC).", "RPBE single point on a slab in our DFT code, with a search for lower electronic states, 2 runs (125 to 153 atoms): 177 to 285 s each on 16 vCPUs (AMD EPYC, Intel Xeon).", "rev-vdW-DF2 single point on a slab in our DFT code, with a search for lower electronic states (125 atoms): 210 s on 16 vCPUs (Intel Xeon).", "searches for saddles and their ends with a learned potential, and not DFT (153 atoms): 34 s on one shared H100.", "rev-vdW-DF2 force constants of an adsorbate by finite differences in our DFT code, 5 runs (153 atoms): 1,391 to 2,785 s each on 16 vCPUs (AMD EPYC, Intel Xeon)."]}